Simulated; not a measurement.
{"formula": "YbAsO4", "space_group": "I4_1/amd", "property": "band gap", "method": {"name": "HSE06, without phonons or spin–orbit coupling", "program": "dft", "known_error": "We have no test on such magnets, and in our tests on 44 magnetic insulators of 3d metals HSE06 missed the measured gap by 0.7 eV on average."}, "notes": ["Whether the gap is direct is judged in the zone of the magnetic cell, which is twice as large as the crystal's primitive cell and folds its bands.", "Spin–orbit coupling, which is left out, splits a partly filled f shell, and may change this gap markedly.", "The remaining notes are on the crystal's structure and ground state.", "r²SCAN binds trivalent Yb too weakly, by about 0.6 eV for each Yb atom beyond its usual error, and divalent YbCl₂ by 0.4, in our tests against measurement. It also puts Yb's filled 4f levels too high, which narrows the gap of a compound of divalent Yb or closes it.", "r²SCAN can choose the wrong magnetic order, or give one to a crystal that really has none."], "caution": "The crystal's structure or ground state is in some doubt; see the notes after the results.", "structure": {"origin_choice": 2, "cell": {"a": 6.985, "c": 6.245}, "sites": [["Yb", "4a", 0, 0.75, 0.125], ["As", "4b", 0, 0.25, 0.375], ["O", "16h", 0, 0.0676, 0.198]], "relaxed_in": "r²SCAN", "starting_structure": "a measured one from the Crystallography Open Database"}, "values": {"band_gap_eV": 5.02, "gap_type": "indirect", "least_direct_gap_eV": 5.05, "band_gap_with_spin_orbit_eV": null}, "ground_state": {"method": "r²SCAN", "program": "dft", "energy_above_hull_meV_per_atom": 0, "band_gap_eV": 0.95, "band_gap_with_spin_orbit_eV": 0.75, "magnetic_order": "antiferromagnetic", "kind_of_order_is_decided_in_this_method": false}, "notes_on_the_results": {"notes": ["HSE06 with spin–orbit coupling isn't set up here for magnets. The change that the coupling makes in r²SCAN would leave a gap of 4.81 eV, but what it does to this partly filled shell there needn't hold in HSE06.", "The remaining notes are on the crystal's structure and ground state.", "The magnetic order is undecided, since the states that were compared may fill their orbitals differently."]}, "run_times": {"this_property": ["HSE06 single point with band energies (24 atoms, 32 k-points, bands at 4 k-points, spin-polarised): 64 min on 16 vCPUs (AMD EPYC)."]}}